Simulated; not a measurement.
{"formula": "BaCaF4", "space_group": "I4_1/amd", "property": "relaxed structure and formation energy", "method": {"name": "r²SCAN", "program": "dft", "known_error": "On oxides and halides in our tests, it missed measured formation enthalpies by 0.07 eV per atom and volumes by 1% on average. Its competing phases and elements may have used any of our builds. Put on one zero, their energies agreed within 0.13 meV per atom in nine of ten, but about one magnetic run in fifty ended in another state."}, "notes": ["A learned potential took the relaxation's first steps, and DFT finished it. No distortion of lower symmetry was looked for, except any that an order of spins or orbitals brings, so the crystal may be unstable against one.", "The hull is built from a list of measured and predicted phases of these elements, in the same method. Most of those were relaxed by a learned potential and then loosely by DFT, which in a few left the potential's cell as it was.", "The formation energy is relative to bcc Ba, fcc Ca and F₂ molecules.", "The gap of a halide in r²SCAN is typically 25 to 35% too narrow, by our tests."], "structure": {"origin_choice": 2, "cell": {"a": 5.881, "c": 11.433}, "sites": [["Ba", "4a", 0, 0.75, 0.125], ["Ca", "4b", 0, 0.25, 0.375], ["F", "16f", 0.2796, 0, 0]], "relaxed_in": "r²SCAN", "before_relaxation": {"source": "a calculated one from the Alexandria database", "space_group": "I4_1/amd", "origin_choice": 2, "cell": {"a": 5.946, "c": 11.636}, "sites": [["Ba", "4a", 0, 0.75, 0.125], ["Ca", "4b", 0, 0.25, 0.375], ["F", "16f", 0.2789, 0, 0]]}}, "values": {"formation_energy_eV_per_atom": -4.159, "energy_above_hull_meV_per_atom": 55, "cohesive_energy_eV_per_atom": 5.43, "band_gap_eV": 7.38, "gap_is_direct": false, "least_direct_gap_eV": 7.58, "density_g_per_cm3": 4.26, "volume_Å3_per_atom": 16.48, "magnetic_order": "none", "dimensions_of_bonding": 3, "is_polar": false, "nearest_neighbours_Å": {"Ca–F": 2.43, "Ba–F": 2.63}, "neighbours": {"Ba": "8 F at 2.63 Å [BaF₈ cube]", "Ca": "8 F at 2.43 Å [CaF₈ cube]", "F": "2 Ca at 2.43 Å and 2 Ba at 2.63 Å"}, "lowest_mixture_of_other_formulas": [{"formula": "BaF2", "space_group": "Fm-3m", "share_of_atoms": 0.5, "formation_energy_eV_per_atom": -4.183, "structure_is_from": "the Materials Project"}, {"formula": "CaF2", "space_group": "Fm-3m", "share_of_atoms": 0.5, "formation_energy_eV_per_atom": -4.245, "structure_is_from": "the Materials Project"}], "energy_above_that_mixture_meV_per_atom": 55}, "notes_on_the_results": {"notes": ["Through its 8 F, Ba shares edges with 4 Ba and 8 Ca. Through its 8 F, Ca shares edges with 8 Ba and 4 Ca.", "Another structure of this formula, one built by analogy in space group Cmc2_1, lies 16 meV per atom above the crystal.", "No moments survive from a start with parallel spins.", "The band gap is indirect, from the zone-boundary point k = (0.5, 0, 0.5) to Γ. The least direct gap lies at Γ. Here k is in the reciprocal axes of the conventional cell."]}, "run_times": {"relaxation_and_ground_state": ["The learned potential PET-MAD, first guess at the structure, which DFT may not use (12 atoms): 10 s on 4 vCPUs (AMD EPYC).", "r²SCAN single point, 2 runs (12 atoms): 9 s (75 k-points, spin-polarised) and 10 s (200 k-points) on 4 vCPUs (AMD EPYC).", "r²SCAN relaxation (12 atoms, 75 k-points, 4 steps): 11 s on 4 vCPUs (AMD EPYC).", "r²SCAN single point with band energies, 2 runs (12 atoms, 75 k-points): 12 s (bands at 19 k-points) and 14 s (bands at 50 k-points) on 4 vCPUs (AMD EPYC).", "Together these used 4.4 vCPU-minutes."]}}